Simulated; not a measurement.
{"formula": "Ge8Te7Se", "space_group": "R3m", "property": "point defect", "of": {"defect": "interstitial Te"}, "method": {"name": "HSE06 supercell at one k-point, with the atoms held where r²SCAN+rVV10 left them after a search in PBEsol, and corrected for its size", "program": "VASP 6.6.1, with our DFT code for the band gap and the permittivities, and pydefect 0.10.1 for the correction", "known_error": "This sort of defect wasn't checked systematically, but donors' levels deeper than 0.1 eV were 0.3 eV from measured ones on average, and anion vacancies' 0.5 eV."}, "notes": ["Only its likeliest places were calculated, so a lower one may have been missed. Only the nearest neighbours are listed, so longer bonds may be left out."], "caution": "Some of these results are doubtful; see the notes after them.", "values": {"host_band_gap_eV": 0.62, "stable_charges": [0], "further_charges_may_be_stable": true, "transition_levels": []}, "structure": {"cell": {"a": 8.284, "c": 21.624}, "sites": [["Ge", "3a", 0, 0, 0], ["Ge", "3a", 0, 0, 0.4993], ["Ge", "9b", 0.1585, 0.8415, 0.8318], ["Ge", "9b", 0.1654, 0.8346, 0.334], ["Te", "3a", 0, 0, 0.2663], ["Te", "9b", 0.1665, 0.8335, 0.0991], ["Te", "9b", 0.1666, 0.8334, 0.5991], ["Se", "3a", 0, 0, 0.7716]], "relaxed_in": "r²SCAN+rVV10", "starting_structure": "an ordered model of a disordered alloy, made by putting other elements into a structure from the Materials Project or the Crystallography Open Database and relaxing it with the learned potential PET-OMat"}, "ground_state": {"method": "r²SCAN+rVV10", "program": "our DFT code", "energy_above_hull_meV_per_atom": 37, "magnetic_order": "none"}, "notes_on_the_results": {"notes": ["Charges from 0 to −2 were calculated, in a supercell of 64 atoms whose images lie 12.0 Å apart. There, at one mean-value k-point, away from Γ, VASP relaxed 13 defect structures with PBEsol, and then, with r²SCAN+rVV10, the best at each charge that the defect held. A relaxation stops, often at its first step in the second functional, once it is predicted to gain under 4 meV more in the first or 8 meV in the second, and that gain is counted. One that runs out of steps may have up to 50 meV left. The size correction (after Kumagai and Oba) uses a static permittivity of 32 to 88 by axis, from our DFT code's perturbation theory with r²SCAN. That functional gives this crystal a direct gap of only 0.50 eV, so the permittivity is a rough one, from a coarse k-mesh that avoids the points of high symmetry.", "VASP then ran HSE06 on three of the defect's structures and on the perfect cell, with the atoms held. Those are the states that were stable in r²SCAN or might become so, and the hybrid hasn't tested any other charge. The valence-band top is the perfect cell's highest level, moved by r²SCAN's step from its k-point to the true top, and the gap of 0.6 eV is HSE06's by our DFT code. These values leave out spin–orbit coupling, which narrows the ground state's gap by 0.08 eV.", "The defect is neutral at every Fermi level, with no level found in the gap. No positive state was found to be stable in the gap. No negative state was found to be stable in the gap (though the crossing (0/−2) lies only 0.11 eV inside the conduction band).", "Counting from the valence-band top, the study from r²SCAN+rVV10's energies, in the same gap, has (0/−2) at 0.56 eV.", "At a charge of 0, it has 1 Se at 2.45 Å and 3 Ge at 2.74 to 2.78 Å, and one Se atom has moved 1.5 Å away from it.", "No run was made at a positive charge, since the search stops where PBEsol shows no level of the defect's own for more holes, so such a state isn't ruled out. Not every starting structure settled in the search for a distortion that traps a hole at a charge of −2, so a lower state at a charge of −1 may have been missed.", "The remaining notes are on the crystal's structure and ground state.", "In r²SCAN+rVV10, a gap as narrow as this crystal's is often half the real one, or less."]}, "run_times": {"this_property": ["Our DFT code, r²SCAN single point (16 atoms, 3×3×3 k-mesh): 13 s on 4 vCPUs (Intel Xeon 6975P-C).", "Our DFT code, r²SCAN single point (16 atoms, 98 k-points): 8 s on 16 vCPUs (AMD EPYC).", "Our DFT code, r²SCAN single point with band energies (16 atoms, 4×4×4 k-mesh, bands at 51 k-points): 17 s on 16 vCPUs (AMD EPYC).", "Our DFT code, r²SCAN single point with band energies, 4 runs (16 atoms, 4×4×4 k-mesh): from 19 s (bands at 4 k-points) to 55 s (bands at 25 k-points) on 4 vCPUs (Intel Xeon), summing to 2.6 min.", "Our DFT code, HSE06 single point with band energies (16 atoms, 50 k-points, bands at 3 k-points): 10 min on 16 vCPUs (Intel Xeon).", "Our DFT code, r²SCAN DFPT permittivity and Born charges with their ground state (16 atoms, 25 k-points): 45 min on 4 vCPUs (Intel Xeon Platinum 8488C).", "Our DFT code, r²SCAN DFPT Γ-point phonons with their ground state (16 atoms, 25 k-points): 39 min on 16 vCPUs (Intel Xeon).", "pydefect, finite-size charge corrections, 9 runs: 2 to 3 s each on 4 vCPUs (AMD EPYC), summing to 26 s.", "Its runs, timed or not, include those on the perfect crystal, and the semilocal search for the defect's structures."]}}